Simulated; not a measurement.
{"formula": "Co4PdAl5", "space_group": "P4/mmm", "property": "relaxed structure and formation energy", "method": {"name": "r²SCAN", "program": "dft", "known_error": "On magnetic metals in our tests, it missed measured formation enthalpies by 0.08 eV per atom and volumes by 2% on average. Its competing phases and elements may have used any of our builds. Put on one zero, their energies agreed within 0.13 meV per atom in nine of ten, but about one magnetic run in fifty ended in another state."}, "notes": ["A learned potential took the relaxation's first steps, and DFT finished it. No distortion of lower symmetry was looked for, except any that an order of spins or orbitals brings, so the crystal may be unstable against one.", "The hull is built from a list of measured and predicted phases of these elements, in the same method. Most of those were relaxed by a learned potential and then loosely by DFT, which in a few left the potential's cell as it was.", "In our tests the cohesive energies of 22 transition metals missed by 0.4 eV per atom on average, and a compound carries its elements' errors in proportion.", "The states at the Fermi level are averaged over about 0.1 eV.", "A label such as Co1 counts that element's sites, in the structure's order.", "The formation energy is relative to ferromagnetic fcc Co (lower in r²SCAN than its usual form), fcc Pd (ferromagnetic in r²SCAN, unlike the real metal; the moments lower that metal by about 10 meV per Pd atom) and fcc Al.", "Our list of phases has no other structure of this formula, so none was compared.", "r²SCAN puts the magnetic metals Cr, Fe and Co too low in energy beside many of their compounds, so one that has been made can seem unstable, most of all where that element is among its competing phases. In our tests, the formation energies of CoSb, Co₂P, Zr₂Co, HfCo₂, FeGe, FeSi and Cr₃Si lay about 0.1 to 0.2 eV per atom above measured ones, but those of Pt's alloys with Cr or Fe (CrPt₃, FePt, FePt₃ and Fe₃Pt) lay about as far below.", "r²SCAN can give a metal moments that are too large, or that the real one lacks, and can choose the wrong order."], "caution": "Some of these results are doubtful; see the notes after them.", "structure": {"cell": {"a": 2.867, "c": 14.591}, "sites": [["Co", "2g", 0, 0, 0.2083], ["Co", "2g", 0, 0, 0.4033], ["Pd", "1a", 0, 0, 0], ["Al", "1d", 0.5, 0.5, 0.5], ["Al", "2h", 0.5, 0.5, 0.1151], ["Al", "2h", 0.5, 0.5, 0.3073]], "relaxed_in": "r²SCAN", "before_relaxation": {"source": "a calculated one from the Alexandria database", "space_group": "P4/mmm", "cell": {"a": 2.834, "c": 15.2}, "sites": [["Co", "2g", 0, 0, 0.214], ["Co", "2g", 0, 0, 0.4053], ["Pd", "1a", 0, 0, 0], ["Al", "1d", 0.5, 0.5, 0.5], ["Al", "2h", 0.5, 0.5, 0.1177], ["Al", "2h", 0.5, 0.5, 0.3096]]}}, "values": {"formation_energy_eV_per_atom": -0.597, "energy_above_hull_meV_per_atom": 19, "cohesive_energy_eV_per_atom": 4.69, "band_gap_eV": 0.0, "states_at_fermi_level_per_eV_per_atom": 0.29, "unenhanced_sommerfeld_coefficient_mJ_per_K2_per_mol_of_atoms": 0.69, "density_g_per_cm3": 6.61, "volume_Å3_per_atom": 11.99, "magnetic_order": "antiferromagnetic", "kind_of_order_is_decided_in_this_method": true, "net_moment_μB_per_formula_unit": 0.0, "dimensions_of_bonding": 3, "is_polar": false, "nearest_neighbours_Å": {"Co–Al": 2.44, "Pd–Al": 2.63}, "neighbours": {"Co1": "8 Al (4 at 2.44 and 4 at 2.49 Å) and 5 Co (1 at 2.85 and 4 at 2.87 Å)", "Co2": "8 Al (4 at 2.46 and 4 at 2.47 Å) and 6 Co (1 at 2.82, 1 at 2.85 and 4 at 2.87 Å)", "Pd": "8 Al at 2.63 Å and 4 Pd at 2.87 Å", "Al1": "8 Co at 2.47 Å and 6 Al (2 at 2.81 and 4 at 2.87 Å)", "Al2": "4 Co at 2.44 Å, 4 Pd at 2.63 Å and 5 Al (1 at 2.81 and 4 at 2.87 Å)", "Al3": "8 Co (4 at 2.46 and 4 at 2.49 Å) and 6 Al (2 at 2.81 and 4 at 2.87 Å)"}, "shortest_distances_of_other_pairs_Å": {"Co–Pd": 3.04}, "lowest_mixture_of_other_formulas": [{"formula": "CoAl", "space_group": "Pm-3m", "share_of_atoms": 0.8, "formation_energy_eV_per_atom": -0.537, "structure_is_from": "the Materials Project"}, {"formula": "PdAl", "space_group": "P2_13", "share_of_atoms": 0.2, "formation_energy_eV_per_atom": -0.926, "structure_is_from": "the Materials Project"}], "energy_above_that_mixture_meV_per_atom": 19}, "notes_on_the_results": {"notes": ["In its magnetic order, a distortion strains the crystal by up to 1.2%, which is averaged out in the structure that is given.", "Its electrons could fill whole bands, but these overlap the next by at least 0.93 eV."]}, "run_times": {"relaxation_and_ground_state": ["The learned potential PET-OMat, first guess at the structure, which DFT may not use (10 atoms): 16 s on 4 vCPUs (AMD EPYC).", "r²SCAN single point, 15 runs (10 atoms): from 7 s (392 k-points, light settings) to 65 s (392 k-points, spin-polarised, light settings) on 4 vCPUs (AMD EPYC), summing to 6.5 min.", "r²SCAN single point, 30 runs (spin-polarised): from 10 s (10 atoms, 864 k-points) to 29 s (20 atoms, 200 k-points, light settings) on 16 vCPUs (AMD EPYC), summing to 9.0 min.", "r²SCAN relaxation, 9 runs (spin-polarised): from 11 s (10 atoms, 324 k-points, 5 steps) to 36 s (20 atoms, 176 k-points, 9 steps) on 16 vCPUs (AMD EPYC), summing to 3.2 min.", "r²SCAN single point with band energies (20 atoms, 392 k-points, bands at 196 k-points, spin-polarised): 45 s on 16 vCPUs (AMD EPYC).", "Together these used 3.9 vCPU-hours."]}}